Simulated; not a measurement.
{"formula": "MgCoGa4", "space_group": "Pmma", "property": "orbital make-up of the electronic states", "method": {"name": "r²SCAN, with Löwdin's projections of the states", "program": "our DFT code", "known_error": "In our tests on 61 crystals, our DFT code and VASP agreed within 0.05 eV on a centre and 1 point on a share nine times in ten, but another choice of orbitals often changes a share by 10 to 60% of itself, and typically moves a centre by 0.1 eV, or by 0.3 for an early metal's d and 0.7 for a metal's p."}, "notes": ["Our DFT code projects the states on free atoms' orbitals, made orthogonal by Löwdin's method, and our own script averages over energy, so counts and shares are approximate.", "A shell's centre is the mean energy of the middle 80% of its filled states, over all its element's atoms, and its marks are the means around their 10% and 90% points. Its count includes its share of the bonds, so a formally empty shell has one too.", "Energies are from the Fermi level, and states are counted down to −12 eV, or −17 for Ga 4s and Ga 4p. A shell may have gaps between its marks, so its centre is a mean and needn't be a level. Weight in a distant band can pull a mark far out, and the centre too.", "Densities of states are of both spins, and are converged to about 5%, except beside narrow peaks and in dips. Those at the Fermi level are averaged over about 0.1 eV, so beside a steep edge they take in its tail.", "The rest of the states lies in shells that aren't named, such as most elements' outer s, or in no orbital, as between the atoms. Most metals' empty p shells aren't projected on, so their neighbours' counts and shares take in part of that weight.", "The remaining notes are on the crystal's structure and ground state.", "r²SCAN puts the magnetic metals Cr, Fe and Co too low in energy beside many of their compounds, so one that has been made can seem unstable, most of all where that element is among its competing phases."], "values": {"filled_shells": {"Co 3d": {"electrons_per_atom": 8.1, "centre_eV": -1.85, "lower_mark_eV": -3.5, "upper_mark_eV": -0.8}, "Ga 4s": {"electrons_per_atom": 1.1, "centre_eV": -6.52, "lower_mark_eV": -10.5, "upper_mark_eV": -2.4}, "Ga 4p": {"electrons_per_atom": 2.3, "centre_eV": -3.98, "lower_mark_eV": -8.9, "upper_mark_eV": -0.8}}, "states_at_the_fermi_level_per_eV_per_atom": 0.2, "mean_states_per_eV_per_atom_in_ranges_from_the_fermi_level": {"−1.5 to 0 eV": 0.54, "−0.3 to 0 eV": 0.23, "0 to 0.3 eV": 0.22, "0 to 1.5 eV": 0.31}, "shares_at_the_fermi_level_percent": {"Ga 4p": 53, "Co 3d": 31, "Ga 4s": 9, "the rest": 7}, "states_at_the_fermi_level_per_eV_per_atom_of_its_element": {"Co 3d": 0.38, "Ga 4s": 0.027, "Ga 4p": 0.16}}, "structure": {"cell": {"a": 7.789, "b": 3.762, "c": 6.459}, "sites": [["Mg", "2e", 0.25, 0, 0.4073], ["Co", "2e", 0.25, 0, 0.809], ["Ga", "2a", 0, 0, 0], ["Ga", "2f", 0.25, 0.5, 0.0688], ["Ga", "4j", 0.0668, 0.5, 0.6853]], "relaxed_in": "r²SCAN", "starting_structure": "a calculated one from the Alexandria database"}, "ground_state": {"method": "r²SCAN", "program": "our DFT code", "energy_above_hull_meV_per_atom": 21, "magnetic_order": "none"}, "notes_on_the_results": {"notes": ["Within 1.5 eV of the Fermi level the density of states, per eV and atom and averaged over about 0.1 eV, is highest (0.85) at −1.15 eV. Within 1.5 eV of the Fermi level it is lowest (0.20) at +0.05 eV."]}, "run_times": {"this_property": ["Our DFT code, r²SCAN single point with density of states (12 atoms, 300 k-points, 1,620-point k-mesh for the density of states): 31 s on 16 vCPUs (AMD EPYC)."]}}